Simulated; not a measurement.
{"step": "Al(CH3)3* → Al(CH3)2* + CH3*", "covered_by": "dmap*, 2 in the cell, or 1.2 a nm²", "abbreviations": {"dmap": "1-dimethylamino-2-propoxide, C5H12NO"}, "face": "NiAl(110)", "about": "Part of a network of reactions for the thermal atomic layer deposition of NiAl on itself. The slab was cut from the crystal at rev-vdW-DF2's lattice (a = 2.881 Å), and is 6.2 Å thick, with its lowest 50% of atoms held and Al and Ni outermost. In rev-vdW-DF2 it had the lowest surface energy of 8 endings of 5 low-index faces that aren't polar, each in its smallest cell, at chemical potentials midway between those of the film's equilibria with its two neighbouring solids. In rev-vdW-DF2's tests of this slab with Cl, CO and an adatom, a finer k-mesh than the energies' moved an energy of adsorption by up to 0.02 eV (1.2%), a wider cell (where the site was the same) by 0.01 eV (1.1%), and more held layers by 0.04 eV (2.9%), where the percentages are of those energies' mean size.", "method": "Plane-wave PAW DFT in our DFT code. rev-vdW-DF2 made the structures and vibrations, from starts that learned potentials proposed, and r²SCAN+rVV10, optB88-vdW and RPBE are single points on those structures. optB88-vdW is close kin to rev-vdW-DF2, so their agreement shows little. RPBE has no dispersion, so it binds large fragments too weakly, to the slab and to each other. A star marks what is adsorbed. Energies are electronic, with no zero-point energy unless they say so. PET-MAD ran with D3 dispersion. The slab is Al56Ni56, with its lowest 56 atoms held, in a cell of 1.64 nm² by 25 Å, with a dipole correction. Its k-mesh is 2×2 shifted for structures and 3×3 for energies, which are extrapolated from a Gaussian smearing of 0.2 eV. Each energy had a search for lower electronic states. rev-vdW-DF2's also tested for a magnet, and the other methods have spin only where it found one. In a bond or a structure the slab's atoms are marked (s) and the layer's (l), and z is from the slab's highest atom under the layer alone. Atoms count as bonded within 1.22 times the sum of their covalent radii plus 0.1 Å, and hollows of different stacking aren't told apart. Wavenumbers are with the slab held still, so by the reduced mass the stretch of a bond to one of its atoms is too low, by up to about half where that atom is much the lighter. The layer is held still too, so the stretch of a heavy atom's bond to one of its light atoms can be several times too low. The layer's copies are spectators, and whatever the equation names is added to them. Every structure has that same count, which stay whole on the slab but are arranged anew, and its energy is taken against the layer alone, as its own search arranged it, which needn't be the lowest way. What is added can squeeze the spectators into the rest of a small cell, which can cost more than on a wide face at this coverage. Only a metal atom that is added, bare or in a complex, may bond to spectators, and not if one of its ligands is their like. Any other bond to one counts as another species, and so as another step. Whether such a layer would form, or last at a process's temperature, isn't tested here. Each reactant and product is at its lowest found, in a cell of its own with the whole layer. But Al(CH3)3* was sought by landing the free molecule, so a lower form may lie behind a barrier. A path may pass through such a form, and the values still count from the given one.", "the_layer_alone_in_rev-vdW-DF2": {"copies_by_their_bonds": {"N to 1 Al; O to 1 Al and 1 Ni": 1, "N to 1 Al; O to 2 Al": 1}}, "search": "The learned potential PET-MAD began 18 scans and 40 guesses with the bonds half made, tried tops in 64 further arrangements of the spectators, and refined the lowest. DFT tried 3 of its lowest paths, and a lower one may exist. Moves between sites, of the spectators too, are taken to be faster than the step.", "known_errors": ["Against 15 barriers of small molecules on Ru, Rh, Ir and NiAl, derived from measurements (three are those of functionals that match molecular beams, one of them RPBE), the mean absolute error was 0.41 eV (46% of the mean size) in rev-vdW-DF2, 0.50 (55%) in r²SCAN+rVV10, 0.35 (39%) in optB88-vdW and 0.16 (18%) in RPBE. On average rev-vdW-DF2 put the 7 from the gas 0.56 eV (77%) too low, the 5 splittings on the surface 0.29 eV (31%) too low and the 3 recombinations 0.28 eV (22%) too high. In rev-vdW-DF2, 29 differences between them of over 0.2 eV (0.87 on average) were 58% off, and 86% had the right sign. So rev-vdW-DF2 missed our pass mark (0.2 eV and 25%, with differences under 50% off and 85% right in sign). RPBE met it. Trends between faces are barely tested. No measured case had a halogen, a precursor or a large ligand, or was on Mo or a silicide.", "In all 26 whole reactions that were checked against tabulated enthalpies (of metal halides, carbonyls and RuO₄), all four methods put the way from the gaseous precursor to the film too far uphill, by a mean 1.6 to 1.9 eV a molecule (47% to 57% of the mean size). Their spread doesn't show this error, and how it's shared among the steps is unknown.", "That check is of clean faces. Among spectators only two values were checked, water's binding among O on Ru and CO's barrier to burning among O on Rh (with 0.44 of a layer, against the measured 0.5), and the mean absolute error was 0.18 eV (20% of the mean size) in rev-vdW-DF2, 0.33 (37%) in r²SCAN+rVV10, 0.18 (21%) in optB88-vdW and 0.27 (30%) in RPBE. These are too few for a pass.", "A lower arrangement may exist. A fragment that is no step's reactant has seldom had such a start.", "Of 161 random states and tops on covered faces, a search twice as long from another seed found one lower by over 0.1 eV for 29 (18%), by 1.12 eV at most, and only a higher one for 25. It found one for 1 of the 2 that had none.", "In 14 random cases with no spin in the narrower cells, VASP's r²SCAN+rVV10 gave the saddles' heights over their two ends within 0.008 eV of this program's on average (1.0% of their mean size), and 0.04 eV at worst."], "outcome": "The top is a saddle that was converged on DFT's forces, with a negative curvature along its mode. DFT relaxations from its two sides gave the structures before and after it. Those could stop at 0.05 eV/Å, so either may be a shelf and no true minimum.", "top_above_the_reactants_eV": {"covered": {"r²SCAN+rVV10": 0.21, "RPBE": 0.74}, "clean": {"rev-vdW-DF2": 0.13, "r²SCAN+rVV10": 0.06, "optB88-vdW": 0.21, "RPBE": 0.19}}, "top_above_the_free_molecule_eV": {"covered": {"r²SCAN+rVV10": -0.91, "optB88-vdW": -0.57, "RPBE": 0.77, "signs": "differ, but only by RPBE's"}, "clean": {"rev-vdW-DF2": -0.78, "r²SCAN+rVV10": -1.02, "optB88-vdW": -0.73, "RPBE": 0.24}}, "rise_of_the_top_from_the_clean_face_eV": {"r²SCAN+rVV10": 0.11, "optB88-vdW": 0.16, "RPBE": 0.54, "signs": "agree"}, "entrance": "PET-MAD pressed the molecule through the layer onto the slab and lifted it off in several ways, and DFT relaxed only the highest point of the lowest one or two, with the height of its centre held and springs that keep its bonds from stretching far, which can raise it. A point whose layer then moved by over 0.8 Å is passed over, so the easiest way in may be lower. It lay 5.2 Å from the slab, and at -0.16 eV against the free molecule in rev-vdW-DF2. So no clear barrier over the gas was seen, but the potential may hide one further in. The layer moved by up to 0.4 Å in that relaxation, so a point further in may lie higher.", "rates": {"about": "By transition-state theory, at kT/h over the highest in free energy of the top and the two sides, with no tunnelling, diffusion or count of equivalent paths. Where two fragments meet, a constant is per site, and is to be multiplied by both coverages. The adsorbate's atoms vibrate harmonically on a rigid slab, with imaginary modes and those under 50 cm⁻¹ raised to that, which understates the entropy of what is loosely bound. They leave out the layer's own vibrations and the entropy of its arrangements. The products apart have no energy here, so no rise to them is counted.", "°C": [200, 300, 400], "forward": {"rev-vdW-DF2_zero_point_change_to_the_top_eV": -0.02, "rev-vdW-DF2_prefactor_over_the_top_at_300_°C_per_s": "7.5e+12", "log10_rate_constant_per_s": {"rev-vdW-DF2": [8.3, 9.1, 9.7], "r²SCAN+rVV10": [10.8, 11.2, 11.5], "optB88-vdW": [7.0, 8.0, 8.8], "RPBE": [5.2, 6.6, 7.5], "range": [5.6, 4.6, 4.0], "range_without_RPBE": [3.8, 3.2, 2.7]}}, "from_the_gas": {"about": "Of an ideal gas that is trapped at every collision, and then either leaves or takes this step, on 15 sites a nm². It assumes a free way to where the path begins, which may be a ready hole in the layer, so the real chance may be orders of magnitude lower.", "collisions_per_site_and_s_at_10_Pa": [9500.0, 8600.0, 8000.0], "log10_chance_per_collision_if_the_way_in_is_free": {"rev-vdW-DF2": [0.0, -0.2, -0.4], "r²SCAN+rVV10": [0.0, 0.0, 0.0], "optB88-vdW": [0.0, -0.2, -0.5], "RPBE": [-13.1, -11.5, -10.4], "range": [13.1, 11.5, 10.4], "range_without_RPBE": [0.0, 0.2, 0.5]}}}, "in_rev-vdW-DF2": {"apart": {"Al(CH3)3*": "Al to 1 Al and 1 Ni"}, "along_the_path": {"before": {"eV_against_the_top_on_the_structures_mesh": -0.1, "parting_Al1–C2_Å": 2.28, "bonded": "Al to 2 Al and 2 Ni; C to 1 Ni"}, "top": {"eV_against_the_top_on_the_structures_mesh": 0.0, "parting_Al1–C2_Å": 3.1, "bonded": "Al to 2 Al and 2 Ni; C to 1 Al and 1 Ni"}, "after": {"eV_against_the_top_on_the_structures_mesh": -0.06, "parting_Al1–C2_Å": 3.54, "bonded": "Al to 1 Al and 1 Ni; C to 1 Al"}}, "at_the_top": {"bonds_to_the_slab_Å": {"Al1–Ni(s)": [2.36, 2.88], "Al1–Al(s)": [3.01, 3.06], "C2–Ni(s)": [2.11], "C2–Al(s)": [2.41]}, "own_bonds_Å": {"Al1–C6": 2.0, "Al1–C10": 2.01}, "bader_charge_e": -0.0, "bader_charges_e": {"Al1": 1.98, "C6": -0.68, "C10": -0.69}, "work_function_eV": {"the_layer_alone": 3.12, "with_it": 3.33}, "wavenumbers_cm-1": "49i 49 56 77 89 93 128 139 148 161 171 241 344 509 545 557 581 620 641 680 709 1142 1153 1163 1367 1389 1393 1396 1399 1404 2862 2893 2900 2923 2936 2961 2978 2980 2999", "to_the_nearest_spectators_Å": ["H13–H(l) 2.17", "Al1–H(l) 3.56"], "structure_Å": "Al1 0.00 0.00 1.58; C2 -2.86 -1.18 1.43; H3 -3.55 -2.03 1.60; H4 -1.99 -1.38 2.08; H5 -3.35 -0.28 1.85; C6 -0.62 1.45 2.81; H7 -0.88 2.40 2.33; H8 0.19 1.63 3.54; H9 -1.49 1.11 3.41; C10 0.61 -1.53 2.72; H11 1.71 -1.61 2.72; H12 0.28 -1.39 3.76; H13 0.23 -2.51 2.37; Al(s) -1.70 1.37 -0.57; Al(s) 0.65 -2.00 -0.58; Ni(s) 0.63 0.47 -0.64; Ni(s) -1.77 -1.15 -0.38; Al(s) -4.04 -0.31 -0.48; H(l) 1.26 -4.39 2.71; H(l) 2.36 2.61 2.12"}}, "notes": ["Al(CH3)3* is bound differently on the clean face (Al to 2 Al and 2 Ni; C to 1 Al), so the two faces' values are of unlike states.", "Some of the clean face's values are from a cell of another width."], "run_times": ["a search for a fragment's layers with the learned potential PET-MAD (283 atoms): 6,608 s on 16 vCPUs (AMD EPYC).", "anneals by molecular dynamics, and relaxations with a learned potential, and not DFT (150 atoms): 114 s on one shared H100.", "relaxations with a learned potential, and not DFT (150 atoms): 2 s on one shared H100.", "rev-vdW-DF2 relaxation of a slab in our DFT code, 5 runs (150 atoms): 169 to 388 s each on 16 vCPUs (AMD EPYC, Intel Xeon).", "rev-vdW-DF2 single point on a slab in our DFT code, with a search for lower electronic states, 4 runs (150 to 163 atoms): 92 to 598 s each on 16 vCPUs (AMD EPYC, Intel Xeon).", "a search for a fragment's poses with the learned potential PET-MAD (125 atoms): 1,481 s on 16 vCPUs (Intel Xeon).", "a search for a step's saddles with the learned potential PET-MAD, 2 runs (125 to 163 atoms): 1,175 to 1,194 s each on 16 vCPUs (AMD EPYC).", "a search for a fragment's poses among spectators with the learned potential PET-MAD (163 atoms): 1,324 s on 16 vCPUs (AMD EPYC).", "rev-vdW-DF2 search for a saddle and its ends in our DFT code, with the learned potential PET-MAD choosing the steps (163 atoms): 2,819 s on 16 vCPUs (Intel Xeon).", "r²SCAN+rVV10 single point on a slab in our DFT code, with a search for lower electronic states, 2 runs (150 to 163 atoms): 234 to 390 s each on 16 vCPUs (AMD EPYC).", "optB88-vdW single point on a slab in our DFT code, with a search for lower electronic states, 2 runs (150 to 163 atoms): 130 to 181 s each on 16 vCPUs (AMD EPYC, Intel Xeon).", "RPBE single point on a slab in our DFT code, with a search for lower electronic states, 2 runs (150 to 163 atoms): 55 to 72 s each on 16 vCPUs (AMD EPYC).", "rev-vdW-DF2 force constants of an adsorbate by finite differences in our DFT code, 3 runs (163 atoms): 858 to 1,946 s each on 16 vCPUs (AMD EPYC, Intel Xeon)."]}